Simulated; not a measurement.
{"formula": "Hf2ON2", "space_group": "P1", "property": "spin–orbit splittings at the band edges", "method": {"name": "r²SCAN with spin–orbit coupling", "program": "dft", "known_error": "In our tests on 11 semiconductors with no atom heavier than tellurium, r²SCAN's split-off energies were typically 5% under the measured ones (in Carrier and Wei, arXiv:cond-mat/0403409), while its gaps are usually too narrow, and its spin splittings have had only one test against measurement (Sakano et al., arXiv:1205.3005)."}, "notes": ["The bands, and so the gap, were made self-consistent with spin–orbit coupling, with no atom moved.", "Coordinates of k are in the reciprocal axes of the conventional cell.", "The remaining notes are on the crystal's structure and ground state.", "The gap in r²SCAN is typically 20 to 30% too narrow, by our tests."], "values": {"r²SCAN_gap_without_the_coupling_eV": 2.38, "r²SCAN_gap_with_the_coupling_eV": 2.36, "valence_top_at": "near k = (−0.31, 0.44, 0.4)", "conduction_bottom_at": "Γ", "valence_spin_splitting_meV": 32, "conduction_spin_splitting_meV": 0, "conduction_spin_splitting_coefficient_α_eV_Å": 0.07}, "structure": {"cell": {"a": 8.7, "b": 8.702, "c": 8.703, "alpha": 109.52, "beta": 109.36, "gamma": 109.45}, "sites": [["Hf", "1a", 0, 0, 0], ["Hf", "1a", 0.0058, 0.5064, 0.5041], ["Hf", "1a", 0.0449, 0.2821, 0.8274], ["Hf", "1a", 0.2334, 0.2582, 0.548], ["Hf", "1a", 0.2487, 0.0335, 0.7781], ["Hf", "1a", 0.2544, 0.5417, 0.3023], ["Hf", "1a", 0.2888, 0.8242, 0.0372], ["Hf", "1a", 0.4664, 0.7825, 0.75], ["Hf", "1a", 0.5027, 0.0713, 0.5673], ["Hf", "1a", 0.5104, 0.5772, 0.0725], ["Hf", "1a", 0.548, 0.2901, 0.3308], ["Hf", "1a", 0.7249, 0.7592, 0.5415], ["Hf", "1a", 0.7411, 0.0271, 0.2806], ["Hf", "1a", 0.7587, 0.5492, 0.7838], ["Hf", "1a", 0.8023, 0.3247, 0.0518], ["Hf", "1a", 0.9779, 0.7901, 0.2601], ["O", "1a", 0.2495, 0.574, 0.0541], ["O", "1a", 0.2942, 0.0889, 0.0642], ["O", "1a", 0.4768, 0.4861, 0.2705], ["O", "1a", 0.5314, 0.0781, 0.835], ["O", "1a", 0.7075, 0.519, 0.0121], ["O", "1a", 0.7924, 0.2987, 0.7786], ["O", "1a", 0.9785, 0.274, 0.5646], ["O", "1a", 0.9993, 0.0576, 0.2611], ["N", "1a", 0.0199, 0.2672, 0.063], ["N", "1a", 0.0278, 0.5835, 0.2998], ["N", "1a", 0.0315, 0.7666, 0.0316], ["N", "1a", 0.2119, 0.771, 0.7583], ["N", "1a", 0.2237, 0.9921, 0.5167], ["N", "1a", 0.2646, 0.5023, 0.5278], ["N", "1a", 0.3023, 0.3138, 0.8255], ["N", "1a", 0.4875, 0.3141, 0.5552], ["N", "1a", 0.4949, 0.8102, 0.516], ["N", "1a", 0.5171, 0.0283, 0.322], ["N", "1a", 0.5284, 0.7952, 0.0162], ["N", "1a", 0.7245, 0.7801, 0.8078], ["N", "1a", 0.7455, 0.2608, 0.241], ["N", "1a", 0.769, 0.8071, 0.3315], ["N", "1a", 0.7986, 0.5495, 0.5601], ["N", "1a", 0.9865, 0.0056, 0.7465]], "relaxed_in": "r²SCAN", "starting_structure": "a calculated one from the Materials Project"}, "ground_state": {"method": "r²SCAN", "program": "dft", "energy_above_hull_meV_per_atom": 0, "magnetic_order": "none"}, "notes_on_the_results": {"notes": ["Without the coupling, neither edge is a threefold level that lies clear of the other bands, so no split-off energy is given.", "Spins at the valence edge: the band's two branches lie 32 meV apart. The edge lies 0.140 Å⁻¹ from the zone-boundary point k = (0.5, −0.5, 0.5), where time reversal makes them meet, and 25 meV higher than the band there. The mean of the two branches is higher at the edge too, and without the coupling the edge already lies 0.12 Å⁻¹ from that point. So it has been moved by something besides the splitting, and no linear coefficient describes it. Close to that point the band's branches part by 2αk, with α of 0.16 eV Å along [2 −2 −3] and 0.06 across it, which doesn't count as the edge's.", "Spins at the conduction edge: the band's two branches lie within 1 meV of each other. Near Γ they part by 2αk, with a linear coefficient α of 0.07 eV Å roughly along [0 3 1], under 0.05 roughly along [1 1 3], and next to nothing at right angles to both. The spins mix Rashba's pattern with a radial one. Their component along any one axis makes up at most 68% of their squared length, with each direction of k weighted by its splitting squared. Rashba's pattern makes up 76% of the spins' squared length, with the same weights."]}, "run_times": {"this_property": ["r²SCAN+SOC single point with band energies (40 atoms, 3×3×3 k-mesh, with a search for the band edges over many further k-points): 7.2 min on 16 vCPUs (AMD EPYC)."]}}